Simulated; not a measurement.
{"material": "α-FeSi₂ on ZnS(110)", "family": "semiconductors under one contact", "design": {"semiconductor": "ZnS", "face": "(110)", "contact": "alpha-FeSi2"}, "name": "α-FeSi₂ on ZnS(110)", "semiconductor": "ZnS", "semiconductor_face": "(110)", "contact": "alpha-FeSi2", "contact_structure": "tetragonal", "contact_space_group": "P4/mmm", "spin": "none, so any magnetic order is left out", "terminating_element": null, "segregated_element": null, "method": "Periodic cells of alternating semiconductor and contact, each with two interfaces and its own orientation of the contact, which takes the strain. The learned potential PET-MAD chose each cell's endings and arrangement. Our DFT code then relaxed all but the semiconductor's middle in r²SCAN (PAW, 480 eV). A barrier joins r²SCAN's Fermi level to the bulk's HSE06 band edges through the electrostatic potential in that middle, with spin–orbit coupling in the valence edge. It and the interface energy are means of the cell's two interfaces. The interface energy is against the bulk semiconductor and the strained contact, whose strain energy is the learned potential's, at the chemical potentials given, which are in the middle of any range that is left free, and against the pure element for any added atoms. That with no reservoir has each cell at the potentials that favour it least, of those that the two crystals allow. A relaxation has settled once its forces are under 0.12 eV/Å and the next step promises under 0.03 eV, or once they are under 0.35 eV/Å and two steps have gained under 0.03 eV.", "check_against_measurements": {"summary": "The calculated electron barriers were compared with 84 published values, for cleanly laid metals and a few silicides on 16 semiconductors, and their difference between two semiconductors under one contact was 0.42 eV off (root mean square), or 0.38 eV without two partly finished cases. Diamond, SiC, GaN and ZnO were then set aside, as their barriers had been 0.6 to 1.2 eV off in separate checks of changing the contact, and on the other eleven it was 0.30 eV off, against 0.58 eV for predicting none, with barriers that were 0.16 eV too low on average, and nearly 0.4 eV on ZnS, ZnTe and CdTe. The difference between two contacts on one III–V crystal was worse than predicting none, and so was that between two nitrides or other such compounds on Si or Ge. On Ge, counting a later comparison, six of the seven contacts that were calculated under 0.35 eV measure 0.49 to 0.60. The ordered alloys, InAs, GaSb, AlSb, AlP, BP, BAs, BeTe, CdSe, the polar faces of CdS, compound contacts on any of these but Si and Ge, hole barriers, interface energies and the effect of changing the face are unchecked.", "properties": {"electron barrier": {"bar": "missed, with an error in a change of 0.42 eV, against a bar of 0.40 and 1.50 for predicting no change, once two partly finished cases are counted", "least_change_taken_as_resolved": "0.45 eV"}}, "failed": {"a barrier's change between two contacts on one III–V crystal": "an error in a change of 0.22 eV, against a bar of 0.40 and 0.17 for predicting no change", "a barrier's change between two nitrides or other such compounds on Si or Ge": "an error in a change of 0.36 eV, against a bar of 0.40 and 0.26 for predicting no change"}}, "notes": ["every interface is clean and at 0 K; the search lets the outer 3 to 4 Å of each crystal mix, which for a reactive metal can take up most or all of the contact, as that may be only 11 Å thick", "the search is short and can miss the lowest arrangement, and the barriers have no image lowering or band bending", "the k-mesh is shifted to leave out the zone's centre, so states at a band's very edge aren't sampled; a negative barrier means that the Fermi level lies in the band, and its size is rough", "VASP supplied the band edges' small steps from the k-mesh to the true extrema, and the spin–orbit shift"], "caution": "Some of these results are doubtful; see the notes after them.", "electron_barrier_eV": 1.58, "hole_barrier_eV": 1.78, "hse06_band_gap_eV": 3.36, "interface_energy_J_per_m2": 1.86, "interface_energy_with_no_reservoir_J_per_m2": 2.29, "values_are": "means over the cells", "cells_without_a_result": 0, "barrier_standard_error_eV": 0.14, "barrier_standard_error_is": "from the difference between a cell's two interfaces", "chemical_potentials_against_the_elements_eV": {"Zn": -0.98, "S": -0.98, "Fe": -0.32, "Si": -0.16}, "cells": [{"contact_face": "(100)", "contact_strains_percent": [0.4, -0.4], "area_angstrom2": 82.1, "formula": "Fe38S53Si61Zn49", "electron_barrier_eV": 1.49, "hole_barrier_eV": 1.86, "interface_energy_J_per_m2": 2.09, "rough_electron_barriers_at_the_semiconductors_upper_and_lower_faces_from_the_field_in_its_middle_eV": [1.84, 1.15], "k_mesh": [6, 2, 1], "largest_force_eV_per_angstrom": 0.032, "relaxation_settled": true, "thickest_mixed_layer_angstrom": 0.0, "contact_atoms": 99, "contact_atoms_over_3.6_angstrom_from_the_semiconductors": 61, "structure_from_the_learned_potential": {"lattice_angstrom": [[0.0, 5.388, 0.0], [-15.24, 0.0, 0.0], [4.931, 0.35, 39.779]], "species": ["Fe", "Fe", "Fe", "Fe", "Fe", "Fe", "Si", "Si", "Si", "Si", "Si", "Si", "Si", "Si", "Si", "Si", "Si", "Si", "Fe", "Fe", "Fe", "Fe", "Fe", "Fe", "Fe", "S", "Zn", "Si", "S", "Zn", "S", "S", "S", "S", "Zn", "S", "S", "Zn", "Zn", "Zn", "Zn", "Zn", "Zn", "Zn", "S", "S", "S", "S", "S", "S", "S", "S", "Zn", "Zn", "Zn", "Zn", "S", "S", "S", "S", "Zn", "Zn", "Zn", "Zn", "S", "S", "S", "S", "Zn", "Zn", "Zn", "Zn", "S", "S", "S", "S", "Zn", "Zn", "Zn", "Zn", "S", "S", "S", "S", "Zn", "Zn", "Zn", "Zn", "S", "S", "S", "S", "Zn", "Zn", "Zn", "Zn", "S", "S", "S", "S", "Zn", "Zn", "Zn", "Zn", "S", "S", "S", "S", "Zn", "Zn", "Zn", "Zn", "Zn", "S", "Zn", "Zn", "S", "S", "Zn", "S", "Zn", "S", "S", "S", "Zn", "S", "Zn", "S", "Fe", "Fe", "Fe", "Fe", "Fe", "Fe", "Fe", "Si", "Si", "Si", "Si", "Si", "Si", "Si", "Si", "Si", "Si", "Si", "Si", "Fe", "Fe", "Fe", "Fe", "Fe", "Fe", "Si", "Si", "Si", "Si", "Si", "Si", "Si", "Si", "Si", "Si", "Si", "Si", "Fe", "Fe", "Fe", "Fe", "Fe", "Fe", "Si", "Si", "Si", "Si", "Si", "Si", "Si", "Si", "Si", "Si", "Si", "Si", "Fe", "Fe", "Fe", "Fe", "Fe", "Fe", "Si", "Si", "Si", "Si", "Si", "Si", "Si", "Si", "Si", "Si", "Si", "Si"], "cartesian_positions_angstrom": [[-11.962, 0.35, -15.902], [-6.856, 0.342, -15.926], [-6.854, 3.026, -15.919], [-11.962, 3.03, -15.894], [-1.772, 0.349, -15.854], [-1.772, 3.028, -15.848], [-10.548, 4.388, -14.694], [-8.21, 4.376, -14.679], [-10.541, 1.696, -14.561], [-3.208, 1.696, -14.484], [-5.558, 1.682, -14.536], [-3.177, 4.385, -14.468], [-0.379, 4.384, -14.42], [-8.218, 1.692, -14.476], [-5.52, 4.376, -14.418], [-0.41, 1.694, -14.323], [-13.254, 4.395, -14.333], [-13.237, 1.694, -14.31], [-1.851, 0.323, -13.227], [-11.696, 0.284, -13.245], [-1.854, 3.059, -13.214], [-11.72, 3.102, -13.232], [-6.925, 0.292, -13.224], [-6.909, 3.064, -13.199], [-9.36, 4.33, -12.68], [-3.273, 1.69, -12.033], [-9.792, 1.775, -12.039], [-5.546, 1.671, -12.021], [-0.944, 4.41, -11.675], [-12.821, 1.763, -11.62], [-7.547, 4.388, -11.557], [-11.213, 4.404, -11.543], [-5.682, 1.384, -9.686], [-9.522, 1.376, -9.663], [-0.275, 5.293, -9.586], [-13.44, 1.197, -9.54], [-1.836, 1.545, -9.415], [-7.608, 5.438, -9.471], [-11.418, 5.399, -9.397], [-3.684, 0.4, -9.072], [-9.523, 2.673, -7.705], [-13.376, 2.654, -7.68], [-5.72, 2.758, -7.68], [-1.836, 2.718, -7.501], [-15.209, 4.065, -7.627], [-7.63, 4.055, -7.643], [-11.441, 3.982, -7.612], [-3.804, 4.058, -7.6], [-13.322, 1.354, -5.736], [-9.523, 1.352, -5.764], [-5.724, 1.378, -5.779], [-1.907, 1.326, -5.659], [-11.429, -0.011, -5.713], [-7.621, 0.006, -5.704], [-3.828, 0.014, -5.676], [0.02, 0.004, -5.708], [-11.43, 4.041, -3.81], [-7.62, 4.041, -3.81], [-3.81, 4.041, -3.81], [0.0, 4.041, -3.81], [-9.525, 2.694, -3.81], [-5.715, 2.694, -3.81], [-1.905, 2.694, -3.81], [-13.335, 2.694, -3.81], [-9.525, 1.347, -1.905], [-5.715, 1.347, -1.905], [-1.905, 1.347, -1.905], [-13.335, 1.347, -1.905], [-7.62, 0.0, -1.905], [-3.81, 0.0, -1.905], [0.0, 0.0, -1.905], [-11.43, 0.0, -1.905], [-7.62, 4.041, 0.0], [-3.81, 4.041, 0.0], [0.0, 4.041, 0.0], [-11.43, 4.041, 0.0], [-5.715, 2.694, 0.0], [-1.905, 2.694, 0.0], [-13.335, 2.694, 0.0], [-9.525, 2.694, 0.0], [-5.715, 1.347, 1.905], [-1.905, 1.347, 1.905], [-13.335, 1.347, 1.905], [-9.525, 1.347, 1.905], [-3.81, 0.0, 1.905], [0.0, 0.0, 1.905], [-11.43, 0.0, 1.905], [-7.62, 0.0, 1.905], [-3.81, 4.041, 3.81], [0.0, 4.041, 3.81], [-11.43, 4.041, 3.81], [-7.62, 4.041, 3.81], [-1.905, 2.694, 3.81], [-13.335, 2.694, 3.81], [-9.525, 2.694, 3.81], [-5.715, 2.694, 3.81], [-1.91, 1.318, 5.664], [-13.322, 1.35, 5.723], [-9.527, 1.37, 5.763], [-5.721, 1.344, 5.698], [0.014, 0.006, 5.71], [-11.42, 0.004, 5.713], [-7.626, 0.001, 5.724], [-3.826, -0.019, 5.742], [-15.22, 4.027, 7.6], [-11.455, 4.042, 7.633], [-7.617, 4.054, 7.64], [-3.801, 4.008, 7.65], [-1.883, 2.711, 7.514], [-9.526, 2.74, 7.689], [-5.699, 2.655, 7.636], [-13.365, 2.659, 7.654], [-11.418, 5.526, 9.377], [-1.853, 1.221, 9.287], [-7.588, 0.172, 9.405], [-3.812, 5.391, 9.542], [-5.659, 1.351, 9.501], [-13.408, 1.303, 9.566], [-0.015, 5.193, 9.621], [-9.556, 1.497, 9.675], [-1.757, 2.171, 11.278], [-0.062, 3.77, 11.502], [-7.779, 4.676, 11.591], [-11.389, 4.694, 11.608], [-13.365, 2.35, 11.655], [-3.226, 4.795, 11.873], [-10.032, 2.019, 12.0], [-5.809, 2.01, 12.337], [-9.553, 4.655, 12.748], [-7.213, 0.601, 13.243], [-7.199, 3.411, 13.256], [-11.887, 0.618, 13.27], [-1.896, 3.51, 13.237], [-11.885, 3.42, 13.288], [-2.07, 0.655, 13.274], [-13.396, 2.029, 14.362], [-13.41, 4.737, 14.404], [-0.56, 2.029, 14.38], [-5.733, 4.714, 14.456], [-3.287, 2.097, 14.426], [-0.539, 4.804, 14.449], [-5.656, 2.034, 14.546], [-8.414, 2.019, 14.571], [-3.374, 4.727, 14.515], [-10.722, 2.022, 14.603], [-10.749, 4.732, 14.74], [-8.407, 4.716, 14.755], [-6.98, 0.693, 15.945], [-1.912, 3.403, 15.884], [-6.991, 3.364, 15.948], [-1.906, 0.715, 15.901], [-12.128, 0.698, 15.961], [-12.12, 3.372, 15.961], [-0.562, 2.054, 17.179], [-10.737, 2.036, 17.26], [-5.615, 2.035, 17.269], [-0.563, 4.747, 17.188], [-10.741, 4.73, 17.275], [-5.622, 4.725, 17.228], [-13.489, 2.04, 17.243], [-8.391, 2.033, 17.253], [-3.284, 2.054, 17.178], [-13.483, 4.732, 17.232], [-8.393, 4.729, 17.278], [-3.289, 4.748, 17.185], [-12.099, 0.69, 18.61], [-7.015, 0.687, 18.588], [-1.931, 0.7, 18.562], [-12.1, 3.384, 18.612], [-7.014, 3.382, 18.589], [-1.93, 3.393, 18.556], [-0.558, 2.044, 19.881], [-10.726, 2.039, 19.938], [-5.636, 2.038, 19.917], [-0.557, 4.738, 19.888], [-10.727, 4.733, 19.942], [-5.637, 4.732, 19.906], [-13.471, 2.041, 19.935], [-8.396, 2.039, 19.923], [-3.304, 2.045, 19.883], [-13.47, 4.735, 19.934], [-8.396, 4.733, 19.934], [-3.304, 4.739, 19.878], [-12.092, 0.692, 21.264], [-7.014, 0.691, 21.229], [-1.927, 0.693, 21.212], [-12.092, 3.386, 21.266], [-7.015, 3.384, 21.233], [-1.927, 3.387, 21.213], [-0.545, 2.038, 22.55], [-10.719, 2.04, 22.644], [-5.65, 2.04, 22.58], [-0.547, 4.733, 22.581], [-10.724, 4.734, 22.639], [-5.653, 4.733, 22.562], [-13.454, 2.041, 22.618], [-8.402, 2.042, 22.607], [-3.309, 2.04, 22.566], [-13.453, 4.735, 22.633], [-8.4, 4.736, 22.624], [-3.312, 4.735, 22.537]]}, "structure_relaxed_in_r2scan": {"lattice_angstrom": [[0.0, 5.388, 0.0], [-15.24, 0.0, 0.0], [4.939, 0.344, 39.853]], "species": ["Fe", "Fe", "Fe", "Fe", "Fe", "Fe", "Si", "Si", "Si", "Si", "Si", "Si", "Si", "Si", "Si", "Si", "Si", "Si", "Fe", "Fe", "Fe", "Fe", "Fe", "Fe", "Fe", "S", "Zn", "Si", "S", "Zn", "S", "S", "S", "S", "Zn", "S", "S", "Zn", "Zn", "Zn", "Zn", "Zn", "Zn", "Zn", "S", "S", "S", "S", "S", "S", "S", "S", "Zn", "Zn", "Zn", "Zn", "S", "S", "S", "S", "Zn", "Zn", "Zn", "Zn", "S", "S", "S", "S", "Zn", "Zn", "Zn", "Zn", "S", "S", "S", "S", "Zn", "Zn", "Zn", "Zn", "S", "S", "S", "S", "Zn", "Zn", "Zn", "Zn", "S", "S", "S", "S", "Zn", "Zn", "Zn", "Zn", "S", "S", "S", "S", "Zn", "Zn", "Zn", "Zn", "S", "S", "S", "S", "Zn", "Zn", "Zn", "Zn", "Zn", "S", "Zn", "Zn", "S", "S", "Zn", "S", "Zn", "S", "S", "S", "Zn", "S", "Zn", "S", "Fe", "Fe", "Fe", "Fe", "Fe", "Fe", "Fe", "Si", "Si", "Si", "Si", "Si", "Si", "Si", "Si", "Si", "Si", "Si", "Si", "Fe", "Fe", "Fe", "Fe", "Fe", "Fe", "Si", "Si", "Si", "Si", "Si", "Si", "Si", "Si", "Si", "Si", "Si", "Si", "Fe", "Fe", "Fe", "Fe", "Fe", "Fe", "Si", "Si", "Si", "Si", "Si", "Si", "Si", "Si", "Si", "Si", "Si", "Si", "Fe", "Fe", "Fe", "Fe", "Fe", "Fe", "Si", "Si", "Si", "Si", "Si", "Si", "Si", "Si", "Si", "Si", "Si", "Si"], "cartesian_positions_angstrom": [[-11.972, 0.359, -15.919], [-6.87, 0.352, -15.941], [-6.869, 3.037, -15.934], [-11.972, 3.037, -15.908], [-1.792, 0.358, -15.878], [-1.797, 3.037, -15.873], [-10.571, 4.396, -14.701], [-8.211, 4.386, -14.673], [-10.555, 1.702, -14.578], [-3.204, 1.698, -14.448], [-5.56, 1.692, -14.544], [-3.162, 4.392, -14.469], [-0.407, 4.39, -14.434], [-8.226, 1.699, -14.5], [-5.536, 4.385, -14.428], [-0.434, 1.698, -14.352], [-13.264, 4.399, -14.356], [-13.246, 1.696, -14.29], [-1.835, 0.314, -13.217], [-11.712, 0.285, -13.248], [-1.833, 3.075, -13.211], [-11.727, 3.116, -13.235], [-6.946, 0.301, -13.227], [-6.94, 3.079, -13.2], [-9.382, 4.363, -12.712], [-3.316, 1.712, -12.025], [-9.714, 1.754, -12.076], [-5.574, 1.677, -12.03], [-0.964, 4.416, -11.644], [-12.86, 1.77, -11.636], [-7.572, 4.404, -11.594], [-11.245, 4.409, -11.562], [-5.687, 1.36, -9.664], [-9.526, 1.368, -9.649], [-0.251, 5.292, -9.572], [-13.417, 1.197, -9.533], [-1.812, 1.536, -9.383], [-7.623, 5.426, -9.471], [-11.408, 5.389, -9.394], [-3.662, 0.372, -9.116], [-9.519, 2.661, -7.696], [-13.367, 2.651, -7.677], [-5.711, 2.754, -7.681], [-1.828, 2.719, -7.483], [-15.198, 4.058, -7.606], [-7.628, 4.042, -7.64], [-11.43, 3.975, -7.605], [-3.795, 4.052, -7.607], [-13.314, 1.352, -5.729], [-9.52, 1.346, -5.751], [-5.722, 1.374, -5.774], [-1.904, 1.321, -5.648], [-11.426, -0.014, -5.714], [-7.619, 0.004, -5.708], [-3.827, 0.009, -5.686], [0.029, 0.009, -5.706], [-11.43, 4.041, -3.81], [-7.62, 4.041, -3.81], [-3.81, 4.041, -3.81], [0.0, 4.041, -3.81], [-9.525, 2.694, -3.81], [-5.715, 2.694, -3.81], [-1.905, 2.694, -3.81], [-13.335, 2.694, -3.81], [-9.525, 1.347, -1.905], [-5.715, 1.347, -1.905], [-1.905, 1.347, -1.905], [-13.335, 1.347, -1.905], [-7.62, 0.0, -1.905], [-3.81, 0.0, -1.905], [0.0, 0.0, -1.905], [-11.43, 0.0, -1.905], [-7.62, 4.041, 0.0], [-3.81, 4.041, 0.0], [0.0, 4.041, 0.0], [-11.43, 4.041, 0.0], [-5.715, 2.694, 0.0], [-1.905, 2.694, 0.0], [-13.335, 2.694, 0.0], [-9.525, 2.694, 0.0], [-5.715, 1.347, 1.905], [-1.905, 1.347, 1.905], [-13.335, 1.347, 1.905], [-9.525, 1.347, 1.905], [-3.81, 0.0, 1.905], [0.0, 0.0, 1.905], [-11.43, 0.0, 1.905], [-7.62, 0.0, 1.905], [-3.81, 4.041, 3.81], [0.0, 4.041, 3.81], [-11.43, 4.041, 3.81], [-7.62, 4.041, 3.81], [-1.905, 2.694, 3.81], [-13.335, 2.694, 3.81], [-9.525, 2.694, 3.81], [-5.715, 2.694, 3.81], [-1.904, 1.321, 5.662], [-13.319, 1.349, 5.711], [-9.526, 1.363, 5.746], [-5.718, 1.341, 5.682], [0.018, 0.011, 5.709], [-11.419, 0.003, 5.71], [-7.623, 0.004, 5.716], [-3.823, -0.012, 5.735], [-15.214, 4.03, 7.586], [-11.449, 4.03, 7.613], [-7.618, 4.05, 7.617], [-3.793, 4.01, 7.626], [-1.873, 2.719, 7.513], [-9.521, 2.738, 7.663], [-5.699, 2.668, 7.609], [-13.364, 2.66, 7.643], [-11.393, 5.51, 9.358], [-1.833, 1.246, 9.286], [-7.599, 0.182, 9.369], [-3.812, 5.428, 9.489], [-5.67, 1.357, 9.458], [-13.381, 1.281, 9.525], [-0.007, 5.171, 9.63], [-9.548, 1.497, 9.643], [-1.803, 2.191, 11.304], [0.031, 3.733, 11.48], [-7.803, 4.674, 11.571], [-11.406, 4.686, 11.6], [-13.309, 2.307, 11.62], [-3.062, 4.819, 11.781], [-9.934, 1.991, 12.037], [-5.787, 2.002, 12.384], [-9.561, 4.661, 12.752], [-7.254, 0.578, 13.212], [-7.23, 3.433, 13.227], [-11.882, 0.613, 13.256], [-1.943, 3.521, 13.264], [-11.884, 3.431, 13.289], [-2.079, 0.636, 13.282], [-13.41, 2.022, 14.334], [-13.412, 4.738, 14.421], [-0.598, 2.034, 14.393], [-5.757, 4.721, 14.474], [-3.27, 2.1, 14.475], [-0.56, 4.802, 14.473], [-5.661, 2.035, 14.558], [-8.408, 2.02, 14.571], [-3.363, 4.723, 14.567], [-10.726, 2.025, 14.615], [-10.756, 4.739, 14.74], [-8.412, 4.716, 14.745], [-6.986, 0.699, 15.968], [-1.908, 3.403, 15.925], [-7.005, 3.366, 15.973], [-1.921, 0.711, 15.94], [-12.134, 0.704, 15.968], [-12.119, 3.374, 15.968], [-0.56, 2.053, 17.205], [-10.739, 2.04, 17.282], [-5.629, 2.038, 17.281], [-0.559, 4.747, 17.218], [-10.741, 4.732, 17.291], [-5.632, 4.728, 17.259], [-13.489, 2.042, 17.252], [-8.398, 2.032, 17.277], [-3.295, 2.053, 17.2], [-13.485, 4.732, 17.241], [-8.404, 4.731, 17.291], [-3.3, 4.745, 17.215], [-12.1, 0.694, 18.632], [-7.024, 0.69, 18.624], [-1.941, 0.7, 18.599], [-12.102, 3.387, 18.635], [-7.024, 3.385, 18.625], [-1.941, 3.393, 18.594], [-0.56, 2.044, 19.922], [-10.731, 2.041, 19.979], [-5.642, 2.04, 19.95], [-0.562, 4.739, 19.926], [-10.733, 4.734, 19.984], [-5.644, 4.733, 19.942], [-13.476, 2.041, 19.964], [-8.403, 2.039, 19.969], [-3.309, 2.045, 19.922], [-13.474, 4.735, 19.963], [-8.4, 4.734, 19.975], [-3.307, 4.738, 19.918], [-12.1, 0.694, 21.302], [-7.019, 0.694, 21.279], [-1.933, 0.695, 21.261], [-12.099, 3.388, 21.305], [-7.02, 3.387, 21.283], [-1.934, 3.39, 21.262], [-0.547, 2.041, 22.612], [-10.729, 2.042, 22.693], [-5.649, 2.042, 22.626], [-0.549, 4.735, 22.639], [-10.729, 4.735, 22.694], [-5.649, 4.736, 22.613], [-13.463, 2.041, 22.672], [-8.407, 2.042, 22.67], [-3.312, 2.041, 22.613], [-13.464, 4.736, 22.684], [-8.408, 4.735, 22.684], [-3.32, 4.736, 22.597]]}}, {"contact_face": "(001)", "contact_strains_percent": [0.4, -5.4], "area_angstrom2": 41.1, "formula": "Fe19S26Si34Zn25", "electron_barrier_eV": 1.52, "hole_barrier_eV": 1.83, "interface_energy_J_per_m2": 1.8, "rough_electron_barriers_at_the_semiconductors_upper_and_lower_faces_from_the_field_in_its_middle_eV": [1.31, 1.74], "k_mesh": [6, 4, 1], "largest_force_eV_per_angstrom": 0.075, "relaxation_settled": true, "thickest_mixed_layer_angstrom": 0.0, "contact_atoms": 53, "contact_atoms_over_3.6_angstrom_from_the_semiconductors": 41, "structure_from_the_learned_potential": {"lattice_angstrom": [[0.0, 5.388, 0.0], [-7.62, 0.0, 0.0], [-0.018, -0.079, 40.036]], "species": ["Si", "Si", "Si", "Si", "Si", "Si", "Fe", "Fe", "Fe", "Fe", "Fe", "Fe", "Si", "Si", "Si", "Si", "Si", "Fe", "Zn", "S", "S", "S", "S", "Zn", "Zn", "Zn", "Zn", "S", "S", "S", "S", "Zn", "Zn", "S", "S", "Zn", "Zn", "S", "S", "Zn", "Zn", "S", "S", "Zn", "Zn", "S", "S", "Zn", "Zn", "S", "S", "Zn", "Zn", "S", "S", "Zn", "Zn", "S", "S", "Zn", "Zn", "S", "Zn", "Zn", "S", "S", "S", "Zn", "Zn", "Si", "Si", "Si", "Si", "Si", "Fe", "Fe", "Fe", "Fe", "Fe", "Fe", "Si", "Si", "Si", "Si", "Si", "Si", "Si", "Si", "Si", "Si", "Si", "Si", "Fe", "Fe", "Fe", "Fe", "Fe", "Fe", "Si", "Si", "Si", "Si", "Si", "Si"], "cartesian_positions_angstrom": [[-1.901, 1.673, -16.189], [-6.971, 4.361, -16.161], [-4.453, 4.361, -16.162], [-6.967, 1.649, -16.135], [-4.458, 1.648, -16.136], [-1.902, 4.337, -16.128], [-3.169, 0.318, -14.854], [-0.637, 0.318, -14.855], [-0.611, 2.993, -14.839], [-3.195, 2.992, -14.84], [-5.712, 0.294, -14.738], [-5.712, 3.028, -14.732], [-1.903, 1.64, -13.424], [-4.289, 4.399, -13.343], [-7.14, 4.4, -13.342], [-4.422, 1.659, -13.322], [-7.004, 1.659, -13.325], [-5.717, 0.428, -12.0], [-1.903, 2.737, -11.293], [-3.908, 4.03, -11.247], [-7.521, 4.03, -11.244], [-5.712, 1.352, -9.746], [-1.903, 1.396, -9.421], [-7.6, 5.5, -9.411], [-3.824, 5.498, -9.412], [-5.715, 2.698, -7.767], [-1.905, 2.728, -7.538], [-7.611, 4.042, -7.605], [-3.817, 4.042, -7.605], [-5.714, 1.386, -5.78], [-1.904, 1.328, -5.684], [-3.836, 0.009, -5.707], [0.028, 0.008, -5.707], [-3.81, 4.041, -3.81], [0.0, 4.041, -3.81], [-1.905, 2.694, -3.81], [-5.715, 2.694, -3.81], [-1.905, 1.347, -1.905], [-5.715, 1.347, -1.905], [0.0, 0.0, -1.905], [-3.81, 0.0, -1.905], [0.0, 4.041, 0.0], [-3.81, 4.041, 0.0], [-5.715, 2.694, 0.0], [-1.905, 2.694, 0.0], [-5.715, 1.347, 1.905], [-1.905, 1.347, 1.905], [-3.81, 0.0, 1.905], [0.0, 0.0, 1.905], [-3.81, 4.041, 3.81], [0.0, 4.041, 3.81], [-1.905, 2.694, 3.81], [-5.715, 2.694, 3.81], [-1.906, 1.34, 5.712], [-5.716, 1.341, 5.711], [-0.003, -0.01, 5.72], [-3.809, -0.01, 5.72], [-3.8, 4.039, 7.648], [-0.014, 4.039, 7.648], [-5.717, 2.716, 7.587], [-1.907, 2.678, 7.609], [-5.718, 1.312, 9.44], [-3.816, 5.408, 9.549], [0.0, 5.408, 9.549], [-1.908, 1.345, 9.526], [-7.528, 3.984, 11.426], [-3.905, 3.99, 11.43], [-1.908, 2.614, 11.466], [-5.712, 2.312, 11.476], [-4.438, 1.577, 13.539], [-7.015, 1.577, 13.544], [-7.19, 4.291, 13.614], [-4.261, 4.292, 13.615], [-1.916, 1.626, 13.619], [-5.726, 0.214, 14.918], [-5.726, 2.963, 14.946], [-3.186, 0.263, 15.051], [-0.645, 0.261, 15.052], [-3.199, 2.93, 15.098], [-0.631, 2.93, 15.101], [-6.978, 1.584, 16.356], [-4.47, 1.585, 16.356], [-1.914, 4.294, 16.358], [-4.458, 4.299, 16.385], [-6.989, 4.299, 16.386], [-1.912, 1.593, 16.418], [-6.996, 1.582, 18.717], [-4.461, 1.583, 18.717], [-1.919, 1.582, 18.742], [-6.996, 4.282, 18.727], [-4.462, 4.282, 18.726], [-1.919, 4.283, 18.716], [-5.728, 0.242, 20.129], [-3.19, 0.237, 20.134], [-0.646, 0.237, 20.134], [-5.728, 2.931, 20.128], [-3.19, 2.935, 20.128], [-0.646, 2.935, 20.128], [-6.996, 1.588, 21.539], [-4.46, 1.589, 21.539], [-1.918, 1.59, 21.519], [-6.994, 4.281, 21.531], [-4.461, 4.281, 21.531], [-1.918, 4.279, 21.545]]}, "structure_relaxed_in_r2scan": {"lattice_angstrom": [[0.0, 5.388, 0.0], [-7.62, 0.0, 0.0], [-0.016, -0.063, 40.071]], "species": ["Si", "Si", "Si", "Si", "Si", "Si", "Fe", "Fe", "Fe", "Fe", "Fe", "Fe", "Si", "Si", "Si", "Si", "Si", "Fe", "Zn", "S", "S", "S", "S", "Zn", "Zn", "Zn", "Zn", "S", "S", "S", "S", "Zn", "Zn", "S", "S", "Zn", "Zn", "S", "S", "Zn", "Zn", "S", "S", "Zn", "Zn", "S", "S", "Zn", "Zn", "S", "S", "Zn", "Zn", "S", "S", "Zn", "Zn", "S", "S", "Zn", "Zn", "S", "Zn", "Zn", "S", "S", "S", "Zn", "Zn", "Si", "Si", "Si", "Si", "Si", "Fe", "Fe", "Fe", "Fe", "Fe", "Fe", "Si", "Si", "Si", "Si", "Si", "Si", "Si", "Si", "Si", "Si", "Si", "Si", "Fe", "Fe", "Fe", "Fe", "Fe", "Fe", "Si", "Si", "Si", "Si", "Si", "Si"], "cartesian_positions_angstrom": [[-1.903, 1.674, -16.183], [-6.969, 4.349, -16.16], [-4.457, 4.349, -16.16], [-6.982, 1.649, -16.131], [-4.444, 1.649, -16.131], [-1.903, 4.323, -16.129], [-3.163, 0.307, -14.852], [-0.643, 0.307, -14.852], [-0.615, 2.986, -14.829], [-3.192, 2.986, -14.828], [-5.713, 0.289, -14.784], [-5.713, 3.02, -14.722], [-1.903, 1.644, -13.425], [-4.314, 4.408, -13.352], [-7.112, 4.408, -13.352], [-4.43, 1.622, -13.335], [-6.996, 1.622, -13.335], [-5.713, 0.396, -12.01], [-1.904, 2.751, -11.297], [-3.928, 4.02, -11.238], [-7.498, 4.019, -11.238], [-5.713, 1.372, -9.719], [-1.903, 1.395, -9.421], [-7.591, 5.509, -9.42], [-3.835, 5.508, -9.42], [-5.714, 2.708, -7.758], [-1.904, 2.738, -7.541], [-7.612, 4.052, -7.6], [-3.815, 4.052, -7.6], [-5.714, 1.388, -5.769], [-1.904, 1.334, -5.684], [-3.836, 0.015, -5.707], [0.027, 0.015, -5.707], [-3.81, 4.041, -3.81], [0.0, 4.041, -3.81], [-1.905, 2.694, -3.81], [-5.715, 2.694, -3.81], [-1.905, 1.347, -1.905], [-5.715, 1.347, -1.905], [0.0, 0.0, -1.905], [-3.81, 0.0, -1.905], [0.0, 4.041, 0.0], [-3.81, 4.041, 0.0], [-5.715, 2.694, 0.0], [-1.905, 2.694, 0.0], [-5.715, 1.347, 1.905], [-1.905, 1.347, 1.905], [-3.81, 0.0, 1.905], [0.0, 0.0, 1.905], [-3.81, 4.041, 3.81], [0.0, 4.041, 3.81], [-1.905, 2.694, 3.81], [-5.715, 2.694, 3.81], [-1.907, 1.342, 5.707], [-5.717, 1.346, 5.708], [-0.003, -0.002, 5.717], [-3.811, -0.002, 5.717], [-3.8, 4.045, 7.634], [-0.018, 4.045, 7.634], [-5.719, 2.737, 7.58], [-1.909, 2.686, 7.601], [-5.721, 1.316, 9.415], [-3.816, 5.421, 9.532], [-0.006, 5.422, 9.532], [-1.911, 1.358, 9.514], [-7.529, 4.006, 11.41], [-3.915, 4.009, 11.412], [-1.913, 2.617, 11.479], [-5.721, 2.242, 11.498], [-4.427, 1.552, 13.545], [-7.03, 1.551, 13.544], [-7.178, 4.296, 13.607], [-4.276, 4.296, 13.608], [-1.918, 1.609, 13.627], [-5.728, 0.2, 14.924], [-5.728, 2.951, 14.939], [-3.185, 0.252, 15.059], [-0.652, 0.252, 15.059], [-3.198, 2.924, 15.083], [-0.639, 2.925, 15.083], [-6.992, 1.579, 16.349], [-4.465, 1.58, 16.349], [-1.919, 4.282, 16.367], [-4.466, 4.286, 16.385], [-6.99, 4.287, 16.386], [-1.918, 1.592, 16.412], [-6.998, 1.583, 18.718], [-4.46, 1.583, 18.718], [-1.919, 1.585, 18.741], [-6.998, 4.283, 18.731], [-4.46, 4.283, 18.731], [-1.919, 4.281, 18.724], [-5.73, 0.242, 20.144], [-3.19, 0.24, 20.148], [-0.649, 0.24, 20.148], [-5.73, 2.931, 20.136], [-3.192, 2.932, 20.146], [-0.648, 2.932, 20.146], [-6.997, 1.588, 21.573], [-4.462, 1.587, 21.573], [-1.92, 1.588, 21.557], [-6.997, 4.28, 21.562], [-4.462, 4.28, 21.562], [-1.92, 4.277, 21.577]]}}, {"contact_face": "(101)", "contact_strains_percent": [0.4, -0.9], "area_angstrom2": 61.6, "formula": "Fe24S39Si48Zn36", "electron_barrier_eV": 1.73, "hole_barrier_eV": 1.63, "interface_energy_J_per_m2": 1.68, "rough_electron_barriers_at_the_semiconductors_upper_and_lower_faces_from_the_field_in_its_middle_eV": [1.81, 1.65], "k_mesh": [6, 2, 1], "largest_force_eV_per_angstrom": 0.081, "relaxation_settled": true, "thickest_mixed_layer_angstrom": 0.0, "contact_atoms": 72, "contact_atoms_over_3.6_angstrom_from_the_semiconductors": 48, "structure_from_the_learned_potential": {"lattice_angstrom": [[0.0, 5.388, 0.0], [-11.43, 0.0, 0.0], [-5.121, 2.691, 39.368]], "species": ["Fe", "Fe", "Fe", "Fe", "Si", "Si", "Si", "Si", "Si", "Si", "Si", "Si", "Fe", "Fe", "Fe", "Fe", "Si", "Si", "Si", "Si", "S", "Zn", "S", "Zn", "S", "S", "S", "Zn", "Zn", "S", "Zn", "Zn", "Zn", "Zn", "S", "S", "S", "S", "S", "S", "Zn", "Zn", "Zn", "S", "S", "S", "Zn", "Zn", "Zn", "S", "S", "S", "Zn", "Zn", "Zn", "S", "S", "S", "Zn", "Zn", "Zn", "S", "S", "S", "Zn", "Zn", "Zn", "S", "S", "S", "Zn", "Zn", "Zn", "S", "S", "S", "Zn", "Zn", "Zn", "S", "S", "S", "Zn", "Zn", "Zn", "Zn", "Zn", "Zn", "S", "S", "S", "S", "Zn", "S", "S", "Si", "Si", "Si", "Si", "Fe", "Fe", "Fe", "Fe", "Si", "Si", "Si", "Si", "Si", "Si", "Si", "Si", "Fe", "Fe", "Fe", "Fe", "Si", "Si", "Si", "Si", "Si", "Si", "Si", "Si", "Fe", "Fe", "Fe", "Fe", "Si", "Si", "Si", "Si", "Si", "Si", "Si", "Si", "Fe", "Fe", "Fe", "Fe", "Si", "Si", "Si", "Si", "Si", "Si", "Si", "Si"], "cartesian_positions_angstrom": [[-6.05, 4.946, -16.192], [-6.082, 2.242, -16.19], [-0.344, 4.954, -16.107], [-0.368, 2.25, -16.109], [-4.22, 3.582, -15.657], [-4.218, 0.897, -15.653], [-9.943, 3.617, -15.578], [-9.926, 0.906, -15.541], [-6.565, 3.608, -14.293], [-0.885, 3.586, -14.19], [-6.57, 0.884, -14.168], [-0.843, 0.941, -14.127], [-4.775, 2.236, -13.91], [-4.702, 4.93, -13.917], [-10.382, 2.283, -13.819], [-10.52, 4.912, -13.746], [-3.034, 3.468, -13.281], [-8.754, 0.911, -13.255], [-8.621, 3.721, -13.239], [-3.042, 0.981, -13.23], [-3.627, 4.862, -11.731], [-5.782, 2.371, -11.719], [-11.329, 4.187, -11.592], [-9.829, 2.498, -11.237], [-7.691, 3.772, -11.212], [-1.869, 1.486, -9.626], [-5.716, 1.35, -9.589], [-0.12, 5.384, -9.566], [-7.628, 5.406, -9.486], [-9.573, 1.254, -9.401], [-3.702, 0.249, -9.272], [-1.867, 2.655, -7.663], [-5.731, 2.709, -7.652], [-9.548, 2.713, -7.582], [-0.012, 4.051, -7.639], [-3.802, 4.028, -7.646], [-7.624, 4.042, -7.606], [-1.912, 1.349, -5.718], [-9.528, 1.345, -5.699], [-5.706, 1.357, -5.742], [-11.44, -0.003, -5.726], [-7.614, 0.012, -5.701], [-3.806, -0.01, -5.718], [-11.43, 4.041, -3.81], [-7.62, 4.041, -3.81], [-3.81, 4.041, -3.81], [-9.525, 2.694, -3.81], [-5.715, 2.694, -3.81], [-1.905, 2.694, -3.81], [-9.525, 1.347, -1.905], [-5.715, 1.347, -1.905], [-1.905, 1.347, -1.905], [-7.62, 0.0, -1.905], [-3.81, 0.0, -1.905], [-11.43, 0.0, -1.905], [-7.62, 4.041, 0.0], [-3.81, 4.041, 0.0], [-11.43, 4.041, 0.0], [-5.715, 2.694, 0.0], [-1.905, 2.694, 0.0], [-9.525, 2.694, 0.0], [-5.715, 1.347, 1.905], [-1.905, 1.347, 1.905], [-9.525, 1.347, 1.905], [-3.81, 0.0, 1.905], [-11.43, 0.0, 1.905], [-7.62, 0.0, 1.905], [-3.81, 4.041, 3.81], [-11.43, 4.041, 3.81], [-7.62, 4.041, 3.81], [-1.905, 2.694, 3.81], [-9.525, 2.694, 3.81], [-5.715, 2.694, 3.81], [-1.9, 1.349, 5.719], [-9.524, 1.361, 5.743], [-5.716, 1.363, 5.724], [-11.422, 0.0, 5.711], [-7.612, 0.007, 5.71], [-3.82, 0.008, 5.697], [-3.825, 4.012, 7.577], [-7.611, 4.053, 7.61], [-11.415, 4.035, 7.636], [-9.482, 2.705, 7.669], [-1.91, 2.695, 7.648], [-5.753, 2.643, 7.715], [-3.8, 0.303, 9.106], [-0.072, 0.27, 9.244], [-7.495, 5.429, 9.494], [-9.498, 1.342, 9.588], [-1.937, 1.477, 9.597], [-5.676, 1.381, 9.632], [-7.517, 3.746, 11.166], [-9.408, 2.43, 11.69], [-0.17, 4.88, 11.714], [-3.9, 3.628, 12.148], [-6.584, 3.667, 13.094], [-0.749, 0.988, 13.224], [-0.707, 3.47, 13.273], [-6.441, 0.944, 13.302], [-4.789, 2.327, 13.81], [-4.798, 4.93, 13.822], [-10.507, 4.941, 13.902], [-10.425, 2.238, 13.9], [-8.64, 0.886, 14.154], [-2.943, 0.914, 14.143], [-2.857, 3.632, 14.119], [-8.623, 3.607, 14.251], [-5.293, 3.617, 15.59], [-5.296, 0.931, 15.592], [-10.987, 0.902, 15.646], [-10.98, 3.591, 15.646], [-3.4, 2.263, 16.066], [-3.417, 4.953, 16.079], [-9.153, 4.947, 16.173], [-9.134, 2.245, 16.179], [-7.346, 3.599, 16.674], [-1.624, 3.606, 16.674], [-7.342, 0.902, 16.678], [-1.632, 0.907, 16.656], [-4.042, 3.604, 17.896], [-9.746, 3.598, 17.96], [-4.038, 0.914, 17.897], [-9.748, 0.907, 17.967], [-2.234, 2.253, 18.491], [-7.913, 2.251, 18.526], [-2.234, 4.948, 18.492], [-7.915, 4.944, 18.522], [-6.078, 3.597, 19.043], [-0.391, 3.597, 19.035], [-6.078, 0.904, 19.042], [-0.392, 0.904, 19.037], [-2.823, 3.6, 20.32], [-8.512, 3.601, 20.328], [-2.824, 0.906, 20.319], [-8.514, 0.904, 20.329], [-0.994, 2.249, 20.838], [-6.673, 2.25, 20.863], [-0.995, 4.943, 20.834], [-6.671, 4.944, 20.858], [-4.858, 3.598, 21.451], [-10.586, 3.596, 21.393], [-4.858, 0.902, 21.455], [-10.588, 0.896, 21.401], [-1.569, 3.588, 22.705], [-7.267, 3.595, 22.701], [-1.565, 0.908, 22.697], [-7.265, 0.907, 22.697]]}, "structure_relaxed_in_r2scan": {"lattice_angstrom": [[0.0, 5.388, 0.0], [-11.43, 0.0, 0.0], [-5.145, 2.714, 39.387]], "species": ["Fe", "Fe", "Fe", "Fe", "Si", "Si", "Si", "Si", "Si", "Si", "Si", "Si", "Fe", "Fe", "Fe", "Fe", "Si", "Si", "Si", "Si", "S", "Zn", "S", "Zn", "S", "S", "S", "Zn", "Zn", "S", "Zn", "Zn", "Zn", "Zn", "S", "S", "S", "S", "S", "S", "Zn", "Zn", "Zn", "S", "S", "S", "Zn", "Zn", "Zn", "S", "S", "S", "Zn", "Zn", "Zn", "S", "S", "S", "Zn", "Zn", "Zn", "S", "S", "S", "Zn", "Zn", "Zn", "S", "S", "S", "Zn", "Zn", "Zn", "S", "S", "S", "Zn", "Zn", "Zn", "S", "S", "S", "Zn", "Zn", "Zn", "Zn", "Zn", "Zn", "S", "S", "S", "S", "Zn", "S", "S", "Si", "Si", "Si", "Si", "Fe", "Fe", "Fe", "Fe", "Si", "Si", "Si", "Si", "Si", "Si", "Si", "Si", "Fe", "Fe", "Fe", "Fe", "Si", "Si", "Si", "Si", "Si", "Si", "Si", "Si", "Fe", "Fe", "Fe", "Fe", "Si", "Si", "Si", "Si", "Si", "Si", "Si", "Si", "Fe", "Fe", "Fe", "Fe", "Si", "Si", "Si", "Si", "Si", "Si", "Si", "Si"], "cartesian_positions_angstrom": [[-6.026, 4.935, -16.179], [-6.074, 2.233, -16.158], [-0.321, 4.939, -16.129], [-0.346, 2.235, -16.118], [-4.202, 3.572, -15.637], [-4.203, 0.896, -15.632], [-9.93, 3.614, -15.597], [-9.905, 0.879, -15.562], [-6.544, 3.612, -14.261], [-0.834, 3.548, -14.149], [-6.552, 0.883, -14.131], [-0.82, 0.936, -14.152], [-4.748, 2.234, -13.882], [-4.695, 4.927, -13.901], [-10.359, 2.259, -13.867], [-10.507, 4.903, -13.752], [-3.019, 3.493, -13.297], [-8.752, 0.92, -13.235], [-8.627, 3.722, -13.246], [-3.03, 0.945, -13.259], [-3.601, 4.864, -11.713], [-5.836, 2.36, -11.72], [-11.359, 4.189, -11.567], [-9.912, 2.449, -11.28], [-7.728, 3.764, -11.203], [-1.881, 1.498, -9.621], [-5.726, 1.343, -9.593], [-0.135, 5.387, -9.565], [-7.657, 5.401, -9.487], [-9.588, 1.264, -9.391], [-3.705, 0.239, -9.268], [-1.87, 2.656, -7.655], [-5.74, 2.711, -7.658], [-9.558, 2.728, -7.581], [-0.022, 4.058, -7.628], [-3.81, 4.027, -7.636], [-7.629, 4.045, -7.599], [-1.917, 1.35, -5.714], [-9.53, 1.348, -5.7], [-5.709, 1.359, -5.743], [-11.444, 0.003, -5.718], [-7.616, 0.017, -5.698], [-3.81, -0.009, -5.714], [-11.43, 4.041, -3.81], [-7.62, 4.041, -3.81], [-3.81, 4.041, -3.81], [-9.525, 2.694, -3.81], [-5.715, 2.694, -3.81], [-1.905, 2.694, -3.81], [-9.525, 1.347, -1.905], [-5.715, 1.347, -1.905], [-1.905, 1.347, -1.905], [-7.62, 0.0, -1.905], [-3.81, 0.0, -1.905], [-11.43, 0.0, -1.905], [-7.62, 4.041, 0.0], [-3.81, 4.041, 0.0], [-11.43, 4.041, 0.0], [-5.715, 2.694, 0.0], [-1.905, 2.694, 0.0], [-9.525, 2.694, 0.0], [-5.715, 1.347, 1.905], [-1.905, 1.347, 1.905], [-9.525, 1.347, 1.905], [-3.81, 0.0, 1.905], [-11.43, 0.0, 1.905], [-7.62, 0.0, 1.905], [-3.81, 4.041, 3.81], [-11.43, 4.041, 3.81], [-7.62, 4.041, 3.81], [-1.905, 2.694, 3.81], [-9.525, 2.694, 3.81], [-5.715, 2.694, 3.81], [-1.902, 1.35, 5.719], [-9.524, 1.359, 5.739], [-5.712, 1.365, 5.727], [-11.426, 0.006, 5.704], [-7.608, 0.015, 5.701], [-3.82, 0.005, 5.7], [-3.818, 4.021, 7.593], [-7.606, 4.047, 7.592], [-11.419, 4.033, 7.621], [-9.485, 2.711, 7.664], [-1.911, 2.691, 7.65], [-5.737, 2.648, 7.719], [-3.788, 0.291, 9.149], [-0.082, 0.25, 9.243], [-7.487, 5.44, 9.449], [-9.503, 1.338, 9.578], [-1.929, 1.487, 9.609], [-5.671, 1.385, 9.642], [-7.513, 3.769, 11.138], [-9.376, 2.413, 11.678], [-0.2, 4.87, 11.697], [-3.912, 3.639, 12.098], [-6.568, 3.671, 13.061], [-0.746, 0.954, 13.25], [-0.728, 3.496, 13.295], [-6.44, 0.941, 13.332], [-4.798, 2.337, 13.782], [-4.794, 4.924, 13.8], [-10.504, 4.934, 13.885], [-10.447, 2.238, 13.866], [-8.653, 0.882, 14.13], [-2.966, 0.92, 14.16], [-2.899, 3.623, 14.113], [-8.629, 3.61, 14.201], [-5.274, 3.614, 15.578], [-5.274, 0.932, 15.573], [-10.985, 0.905, 15.617], [-10.979, 3.58, 15.621], [-3.4, 2.264, 16.091], [-3.422, 4.958, 16.112], [-9.154, 4.946, 16.152], [-9.116, 2.246, 16.138], [-7.334, 3.605, 16.655], [-1.617, 3.612, 16.663], [-7.328, 0.904, 16.652], [-1.618, 0.907, 16.651], [-4.049, 3.605, 17.913], [-9.752, 3.597, 17.943], [-4.044, 0.916, 17.914], [-9.749, 0.908, 17.948], [-2.223, 2.257, 18.495], [-7.917, 2.256, 18.511], [-2.223, 4.952, 18.502], [-7.916, 4.948, 18.512], [-6.086, 3.603, 19.044], [-0.382, 3.603, 19.037], [-6.088, 0.911, 19.043], [-0.384, 0.91, 19.036], [-2.816, 3.603, 20.329], [-8.519, 3.604, 20.335], [-2.819, 0.912, 20.328], [-8.52, 0.908, 20.334], [-0.986, 2.255, 20.857], [-6.682, 2.257, 20.873], [-0.986, 4.951, 20.86], [-6.686, 4.952, 20.875], [-4.857, 3.611, 21.456], [-10.582, 3.608, 21.417], [-4.858, 0.908, 21.453], [-10.58, 0.906, 21.424], [-1.574, 3.597, 22.721], [-7.28, 3.599, 22.725], [-1.574, 0.919, 22.711], [-7.274, 0.92, 22.725]]}}], "notes_on_the_results": {"notes": ["in cells 1 and 3 the two interfaces together are rich in the semiconductor's anions, as the search could choose among a face's endings and add atoms; a real contact with fewer to draw on could have another barrier", "the search could add or remove atoms at the chemical potentials given, as if from a reservoir, and the interface energy includes what that gained; had the two crystals been their only source, with pure elements left over, the same cells would give 2.29 J/m², or less if those elements reacted in turn", "the calculated gap is 0.2 to 0.4 eV narrower than the measured one"]}, "run_times": ["structure search with the learned potential PET-MAD, 8 runs (98 to 219 atoms): 536 to 1,304 s each on 16 vCPUs (AMD EPYC).", "r²SCAN relaxation in our DFT code, 3 runs (104 to 201 atoms): 197 to 889 s each on 16 vCPUs (AMD EPYC, Intel Xeon).", "r²SCAN single point in our DFT code (201 atoms): 1,346 s on 16 vCPUs (AMD EPYC).", "r²SCAN single point in our DFT code, 2 runs (104 to 147 atoms): 141 to 341 s each on 16 vCPUs (Intel Xeon)."]}